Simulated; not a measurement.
{"formula": "Rb4PaU3S12", "space_group": "Im-3m", "property": "effective masses", "method": {"name": "r²SCAN+rVV10 without spin–orbit coupling or phonons, as the bare bands' conductivity masses, averaged over each edge's carriers at 300 K", "program": "The DFT code and BoltzTraP2 26.3.1"}, "notes": ["The distance to the next band is the least at one k-point, among the states within 0.1 eV of the edge.", "Spin–orbit coupling splits a degenerate valence top, and in our tests on nine cubic crystals made the holes' density-of-states mass 1.8 times lighter.", "The moments are held in their order, which a real crystal may have lost at 300 K. Another order, even of nearly the same energy, can halve or double a heavy mass.", "The calculated cell is nearly 8 copies of a smaller one. That folds the bands, so the next band can be the same one, brought from another wavevector.", "In reality an actinide's 5f bands are much changed by spin–orbit coupling and by correlation, which are left out, so the figures for any edge that is made of them are only a rough guide.", "The remaining notes are on the crystal's structure and ground state.", "Few compounds of Pa have been made, so a missing competing phase is likelier than usual.", "A partly filled 5f shell has several states in r²SCAN, and a calculation can end in one that is up to 0.1 eV per atom above the lowest, with another gap and another ranking of the magnetic orders.", "The ground state's moments on uranium are the spins alone, without the orbital moments that spin–orbit coupling brings. The real moments on uranium, and their order, may be quite different, or they may vanish.", "r²SCAN puts the filled 5f levels of uranium too high and the empty ones too low, so the real gap may be much wider than r²SCAN's.", "The ground state's band edges weren't searched for again with spin–orbit coupling, so its gap with that may be too wide. The ground state's two gaps alone don't show whether spin–orbit coupling has inverted the bands.", "With spin–orbit coupling a gap in r²SCAN+rVV10 is usually too narrow, unless the bands are inverted, so it needn't be nearer the real one than the gap without.", "r²SCAN+rVV10 can choose the wrong magnetic order, or give one to a crystal that really has none."], "caution": "Some of these results are doubtful; see the notes after them.", "values": {"electron_mass_mₑ": 4.7, "electron_density_of_states_mass_mₑ": 7.0, "effective_density_of_conduction_states_at_300_K_per_cm3": 4.6e+20, "distance_to_the_next_conduction_band_of_its_spin_eV": 0.0, "hole_mass_mₑ": 0.62, "hole_density_of_states_mass_mₑ": 3.0, "effective_density_of_valence_states_at_300_K_per_cm3": 1.3e+20, "distance_to_the_next_valence_band_of_its_spin_eV": 0.0}, "structure": {"cell": {"a": 10.399}, "sites": [["Rb", "8c", 0.25, 0.25, 0.25], ["Pa", "2a", 0, 0, 0], ["U", "6b", 0, 0.5, 0.5], ["S", "12d", 0.25, 0, 0.5], ["S", "12e", 0.2511, 0, 0]], "relaxed_in": "r²SCAN+rVV10", "starting_structure": "a calculated one from the Alexandria database"}, "ground_state": {"method": "r²SCAN+rVV10", "program": "dft", "energy_above_hull_meV_per_atom": 1, "magnetic_order": "antiferromagnetic", "kind_of_order_is_decided_in_this_method": false}, "notes_on_the_results": {"notes": ["Three bands of one spin meet at the conduction bottom, to within 5 meV.", "Three bands of one spin meet at the valence top, to within 5 meV.", "The remaining notes are on the crystal's structure and ground state.", "Its orders lie further apart than couplings of spins could put them, mostly by their fillings of the 5f orbitals, so the order is in doubt."], "on_the_method": {"known_error": "We have no test on magnets or on bands as narrow as its electrons', whose masses depend strongly on the functional, and whose real carriers often hop as small polarons."}}, "run_times": {"this_property": ["r²SCAN+rVV10 single point with band energies, 9 runs (40 atoms, 32 k-points, spin-polarised): from 22 s (bands at 1 k-point) to 4.8 min (bands at 160 k-points) on 16 vCPUs, summing to 21 min.", "BoltzTraP2, band interpolation and Boltzmann transport (40 atoms, 50 bands, 329 irreducible k-points): 10 s on 4 vCPUs (AMD EPYC).", "Together these used 5.6 vCPU-hours."]}}